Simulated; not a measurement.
{"series": "Permittivity and gap: a (hkl) superlattice of perovskite SrTiO₃ and LaAlO₃, with 3 and 1 planes of cations in turn, stress-free", "what_changes": "the layers' plane", "about": "These values are gathered from the members' own records, and the series may have further members that aren't given here. A pair of members is compared in the methods that have both. The methods disagree on it if two put it in opposite orders, each by more than any stated margin, and it's otherwise too close to tell if one is within that margin. Signs are counted likewise. A percentage is null where the mean size is within the margin. Agreement between methods doesn't show that they're right.", "quantities": [{"quantity": "1000 over the static permittivity normal to the layers", "methods_and_checks": ["DFT in VASP at 0 K, in small ordered cells, from structures that the learned potential PET-MAD proposed. Each functional has its own relaxations. A ferroelectric cell's permittivity is that of one frozen domain. So a dopant or strain that makes it more polar can lower it here, and yet raise it at room temperature, by bringing the Curie point nearer. No such permittivity has a check against measurements. Of the checks against measurements that bear on such cells, r²SCAN+rVV10 passed 2 and missed 2, as the members' records say. None was of a superlattice. Undoped SrTiO₃ is slightly ferroelectric here in r²SCAN+rVV10 and PBEsol, but not in the LDA, so a change that undoes this can raise its permittivity. The real crystal isn't polar even when cold, because of its ions' quantum motion, which is left out here."], "members": [{"member": "(001)", "note": "By formal charges, its ions' shifts give a polarisation in µC/cm² of 6.4 in r²SCAN+rVV10, 6.3 in PBEsol and 5.6 in the LDA.", "r²SCAN+rVV10": 25.7, "PBEsol": 24.1, "LDA": 26.4}, {"member": "(110)", "note": "Its own record lists a doubt.", "r²SCAN+rVV10": 11.0, "PBEsol": 9.3, "LDA": 12.9}, {"member": "(111)", "note": "By formal charges, its ions' shifts give a polarisation in µC/cm² of 4.9 in r²SCAN+rVV10, 5.6 in PBEsol and 3.9 in the LDA. Its own record lists a doubt.", "r²SCAN+rVV10": 14.2, "PBEsol": 12.6, "LDA": 15.5}], "agreement": {"margin": 0.4, "all methods": {"on_each_member's_sign": {"agree": 3, "disagree": 0}, "on_each_pair's_order": {"agree": 3, "disagree": 0}}, "PBEsol against r²SCAN+rVV10": {"on_each_member's_sign": {"agree": 3, "disagree": 0}, "on_each_pair's_order": {"agree": 3, "disagree": 0}, "mean_difference": -1.63, "mean_absolute_difference_as_percent_of_the_mean_size": 9.6, "mean_absolute_difference_in_changes_between_members_as_percent_of_their_mean_size": 0.7}, "LDA against r²SCAN+rVV10": {"on_each_member's_sign": {"agree": 3, "disagree": 0}, "on_each_pair's_order": {"agree": 3, "disagree": 0}, "mean_difference": 1.3, "mean_absolute_difference_as_percent_of_the_mean_size": 7.7, "mean_absolute_difference_in_changes_between_members_as_percent_of_their_mean_size": 8.2}}}, {"quantity": "1000 over the mean static permittivity", "methods_and_checks": ["DFT in VASP at 0 K, in small ordered cells, from structures that the learned potential PET-MAD proposed. Each functional has its own relaxations. A ferroelectric cell's permittivity is that of one frozen domain. So a dopant or strain that makes it more polar can lower it here, and yet raise it at room temperature, by bringing the Curie point nearer. No such permittivity has a check against measurements. Of the checks against measurements that bear on such cells, r²SCAN+rVV10 passed 2 and missed 2, as the members' records say. None was of a superlattice. Undoped SrTiO₃ is slightly ferroelectric here in r²SCAN+rVV10 and PBEsol, but not in the LDA, so a change that undoes this can raise its permittivity. The real crystal isn't polar even when cold, because of its ions' quantum motion, which is left out here."], "members": [{"member": "(001)", "note": "By formal charges, its ions' shifts give a polarisation in µC/cm² of 6.4 in r²SCAN+rVV10, 6.3 in PBEsol and 5.6 in the LDA.", "r²SCAN+rVV10": 9.9, "PBEsol": 7.3, "LDA": 11.7}, {"member": "(110)", "note": "Its own record lists a doubt.", "r²SCAN+rVV10": 9.5, "PBEsol": 7.6, "LDA": 11.8}, {"member": "(111)", "note": "By formal charges, its ions' shifts give a polarisation in µC/cm² of 4.9 in r²SCAN+rVV10, 5.6 in PBEsol and 3.9 in the LDA. Its own record lists a doubt.", "r²SCAN+rVV10": 15.1, "PBEsol": 13.8, "LDA": 16.2}], "agreement": {"margin": 0.4, "all methods": {"on_each_member's_sign": {"agree": 3, "disagree": 0}, "on_each_pair's_order": {"agree": 2, "disagree": 0, "too_close_to_tell": 1}}, "PBEsol against r²SCAN+rVV10": {"on_each_member's_sign": {"agree": 3, "disagree": 0}, "on_each_pair's_order": {"agree": 2, "disagree": 0, "too_close_to_tell": 1}, "mean_difference": -1.93, "mean_absolute_difference_as_percent_of_the_mean_size": 16.8, "mean_absolute_difference_in_changes_between_members_as_percent_of_their_mean_size": 23.2}, "LDA against r²SCAN+rVV10": {"on_each_member's_sign": {"agree": 3, "disagree": 0}, "on_each_pair's_order": {"agree": 2, "disagree": 0, "too_close_to_tell": 1}, "mean_difference": 1.73, "mean_absolute_difference_as_percent_of_the_mean_size": 15.1, "mean_absolute_difference_in_changes_between_members_as_percent_of_their_mean_size": 21.4}}}, {"quantity": "the permittivity between fields of ±1 MV/cm normal to the layers", "methods_and_checks": ["DFT in VASP at 0 K, in small ordered cells, from structures that the learned potential PET-MAD proposed. Each functional has its own relaxations. Of the checks against measurements that bear on such cells, r²SCAN+rVV10 passed none and missed 1, as the members' records say. None was of a superlattice."], "members": [{"member": "(001)", "r²SCAN+rVV10": 39.1, "PBEsol": 41.5, "LDA": 37.8}, {"member": "(110)", "note": "Its own record lists a doubt.", "r²SCAN+rVV10": 88.5, "PBEsol": 103.0, "LDA": 76.5}, {"member": "(111)", "note": "Its own record lists a doubt.", "r²SCAN+rVV10": 70.0, "PBEsol": 79.2, "LDA": 64.1}], "agreement": {"margin": 2.3, "all methods": {"on_each_member's_sign": {"agree": 3, "disagree": 0}, "on_each_pair's_order": {"agree": 3, "disagree": 0}}, "PBEsol against r²SCAN+rVV10": {"on_each_member's_sign": {"agree": 3, "disagree": 0}, "on_each_pair's_order": {"agree": 3, "disagree": 0}, "mean_difference": 8.7, "mean_absolute_difference_as_percent_of_the_mean_size": 13.2, "mean_absolute_difference_in_changes_between_members_as_percent_of_their_mean_size": 24.5}, "LDA against r²SCAN+rVV10": {"on_each_member's_sign": {"agree": 3, "disagree": 0}, "on_each_pair's_order": {"agree": 3, "disagree": 0}, "mean_difference": -6.4, "mean_absolute_difference_as_percent_of_the_mean_size": 9.7, "mean_absolute_difference_in_changes_between_members_as_percent_of_their_mean_size": 21.7}}}, {"quantity": "the gap, in eV", "methods_and_checks": ["DFT in VASP at 0 K, in small ordered cells, from structures that the learned potential PET-MAD proposed. Each functional has its own relaxations, but for the hybrids and any G₀W₀, which are on the r²SCAN+rVV10 structures. Of the checks against measurements that bear on such cells, HSE06 passed 1 and missed none, as the members' records say. None was of a superlattice."], "members": [{"member": "(001)", "r²SCAN+rVV10": 2.29, "PBEsol": 1.96, "LDA": 1.94, "HSE06": 3.4, "dielectric-dependent hybrid": 3.45}, {"member": "(110)", "note": "Its own record lists a doubt.", "r²SCAN+rVV10": 2.51, "PBEsol": 2.18, "LDA": 2.19, "HSE06": 3.65, "dielectric-dependent hybrid": 3.68}, {"member": "(111)", "note": "Its own record lists a doubt.", "r²SCAN+rVV10": 2.82, "PBEsol": 2.46, "LDA": 2.46, "HSE06": 3.97, "dielectric-dependent hybrid": 4.03}], "agreement": {"margin": 0.02, "all methods": {"on_each_member's_sign": {"agree": 3, "disagree": 0}, "on_each_pair's_order": {"agree": 3, "disagree": 0}}, "PBEsol against r²SCAN+rVV10": {"on_each_member's_sign": {"agree": 3, "disagree": 0}, "on_each_pair's_order": {"agree": 3, "disagree": 0}, "mean_difference": -0.34, "mean_absolute_difference_as_percent_of_the_mean_size": 13.4, "mean_absolute_difference_in_changes_between_members_as_percent_of_their_mean_size": 5.7}, "LDA against r²SCAN+rVV10": {"on_each_member's_sign": {"agree": 3, "disagree": 0}, "on_each_pair's_order": {"agree": 3, "disagree": 0}, "mean_difference": -0.343, "mean_absolute_difference_as_percent_of_the_mean_size": 13.5, "mean_absolute_difference_in_changes_between_members_as_percent_of_their_mean_size": 7.5}, "HSE06 against r²SCAN+rVV10": {"on_each_member's_sign": {"agree": 3, "disagree": 0}, "on_each_pair's_order": {"agree": 3, "disagree": 0}, "mean_difference": 1.13, "mean_absolute_difference_as_percent_of_the_mean_size": 44.6, "mean_absolute_difference_in_changes_between_members_as_percent_of_their_mean_size": 7.5}, "dielectric-dependent hybrid against r²SCAN+rVV10": {"on_each_member's_sign": {"agree": 3, "disagree": 0}, "on_each_pair's_order": {"agree": 3, "disagree": 0}, "mean_difference": 1.18, "mean_absolute_difference_as_percent_of_the_mean_size": 46.5, "mean_absolute_difference_in_changes_between_members_as_percent_of_their_mean_size": 9.4}}}]}